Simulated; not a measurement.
{"step": "N(CH3)2* → CH3NCH2* + H*", "face": "Mo₃Si(110)", "about": "Part of a network of reactions for the thermal atomic layer deposition of Mo3Si on itself. The slab was cut from the crystal at rev-vdW-DF2's lattice (a = 4.891 Å), and is 6.7 Å thick, with its lowest 44% of atoms held and Si outermost. In rev-vdW-DF2 it had the lowest surface energy of 15 endings of 5 low-index faces that aren't polar, each in its smallest cell, at chemical potentials midway between those of the film's equilibria with its two neighbouring solids. In rev-vdW-DF2's tests of this slab with Cl, CO and an adatom, a finer k-mesh than the energies' moved an energy of adsorption by up to 0.008 eV (0.5%), a wider cell (where the site was the same) by 0.005 eV (0.3%), and more held layers by 0.05 eV (3.1%), where the percentages are of those energies' mean size.", "method": "Plane-wave PAW DFT in our DFT code. rev-vdW-DF2 made the structures and vibrations, from starts that learned potentials proposed, and r²SCAN+rVV10, optB88-vdW and RPBE are single points on those structures. optB88-vdW is close kin to rev-vdW-DF2, so their agreement shows little, and RPBE has no dispersion, so it binds large fragments too weakly. A star marks what is adsorbed. Each fragment is alone in its cell on a clean face, where a film that grows is crowded and rough. Energies are electronic, with no zero-point energy unless they say so. The slab is Mo48Si24, with its lowest 32 atoms held, in a cell of 1.35 nm² by 22.5 Å, with a dipole correction. Its k-mesh is 2×2 shifted for structures and 3×3 shifted for energies, which are extrapolated from a Gaussian smearing of 0.2 eV. Each energy had a search for lower electronic states. rev-vdW-DF2's also tested for a magnet, and the other methods have spin only where it found one. Wavenumbers are with the slab held still, so by the reduced mass the stretch of a bond to one of its atoms is too low, by up to about half where that atom is much the lighter. Reactants and products are each at their lowest found, and apart, from runs that aren't among those timed here. Atoms count as bonded within 1.22 times the sum of their covalent radii plus 0.1 Å, and hollows of different stacking aren't told apart.", "search": "The learned potential PET-MAD began 18 scans and 40 guesses with the bonds half made, and refined the lowest, which it also tried at 24 other places. Another learned potential climbed from 32 copies of the lowest tops. DFT tried 2 of the lowest paths, and a lower one may exist. Moves between sites and conformers are taken to be faster than the step. One calculator jumped between all these structures, which is the likely cause of any warning on its trajectory's energy.", "known_errors": ["Against 15 barriers of small molecules on Ru, Rh, Ir and NiAl, derived from measurements (three are those of functionals that match molecular beams, one of them RPBE), the mean absolute error was 0.41 eV (46% of the mean size) in rev-vdW-DF2, 0.50 (55%) in r²SCAN+rVV10, 0.35 (39%) in optB88-vdW and 0.16 (18%) in RPBE. On average rev-vdW-DF2 put the 7 from the gas 0.56 eV (77%) too low, the 5 splittings on the surface 0.29 eV (31%) too low and the 3 recombinations 0.28 eV (22%) too high. In rev-vdW-DF2, 29 differences between them of over 0.2 eV (0.87 on average) were 58% off, and 86% had the right sign. So rev-vdW-DF2 missed our pass mark (0.2 eV and 25%, with differences under 50% off and 85% right in sign). RPBE met it. Trends between faces are barely tested. No measured case had a halogen, a precursor or a large ligand, or was on Mo or a silicide.", "A random 162 steps were searched again on PET-MAD alone, about three times as hard and from another seed. In rev-vdW-DF2 its top was over 0.1 eV lower (about 14% of a typical barrier) in 24, and that much higher in 11. Only 10 of the lower ones were converged saddles that lead to the products, and those were at most 0.5 eV lower.", "As a test of the program alone, VASP made r²SCAN+rVV10 single points on the same structures for 1099 steps of smaller fragments without spin. Its barriers differed from our DFT code's by a mean 0.004 eV (0.6% of their mean size), and by at most 0.03."], "outcome": "The top is a saddle that was converged on DFT's forces, with a negative curvature along its mode. DFT relaxations from its two sides gave the structures before and after it. Those could stop at 0.05 eV/Å, so either may be a shelf and no true minimum.", "top_above_the_reactants_eV": {"rev-vdW-DF2": 0.94, "r²SCAN+rVV10": 1.01, "optB88-vdW": 1.02, "RPBE": 1.06, "range": "0.12 eV, 12% of their mean size (0.08 eV without RPBE)"}, "reaction_energy_eV": {"rev-vdW-DF2": 0.37, "r²SCAN+rVV10": 0.41, "optB88-vdW": 0.44, "RPBE": 0.55, "range": "0.18 eV, 41% of their mean size (0.07 eV without RPBE)", "signs": "agree"}, "rates": {"about": "By transition-state theory, at kT/h over the highest in free energy of the top and the two sides, with no tunnelling, diffusion or count of equivalent paths. Where two fragments meet, a constant is per site, and is to be multiplied by both coverages. The adsorbate's atoms vibrate harmonically on a rigid slab, with imaginary modes and those under 50 cm⁻¹ raised to that, which understates the entropy of what is loosely bound.", "°C": [200, 300, 400], "forward": {"rev-vdW-DF2_zero_point_change_to_the_top_eV": -0.16, "rev-vdW-DF2_prefactor_over_the_top_at_300_°C_per_s": "2.8e+12", "log10_rate_constant_per_s": {"rev-vdW-DF2": [4.1, 5.6, 6.6], "r²SCAN+rVV10": [3.3, 5.0, 6.1], "optB88-vdW": [3.3, 4.9, 6.1], "RPBE": [2.8, 4.5, 5.8], "range": [1.3, 1.1, 0.8], "range_without_RPBE": [0.8, 0.7, 0.5]}}, "backward": {"rev-vdW-DF2_zero_point_change_to_the_top_eV": -0.04, "rev-vdW-DF2_prefactor_over_the_top_at_300_°C_per_s": "1.3e+13", "log10_rate_constant_per_s": {"rev-vdW-DF2": [7.4, 8.4, 9.2], "r²SCAN+rVV10": [7.1, 8.2, 9.0], "optB88-vdW": [7.3, 8.4, 9.2], "RPBE": [8.0, 9.0, 9.7], "range": [0.9, 0.8, 0.7], "range_without_RPBE": [0.3, 0.2, 0.2]}}}, "in_rev-vdW-DF2": {"apart": {"N(CH3)2*": "N to 1 Mo and 1 Si", "CH3NCH2*": "C to 1 Mo; N to 1 Mo and 1 Si", "H*": "H to 3 Mo"}, "along_the_path": {"before": {"eV_against_the_top_on_the_structures_mesh": -0.96, "parting_C6–H8_Å": 1.1, "bonded": "N to 1 Mo and 1 Si"}, "top": {"eV_against_the_top_on_the_structures_mesh": 0.0, "parting_C6–H8_Å": 1.56, "bonded": "N to 1 Mo and 1 Si; C to 1 Mo; H to 1 Mo"}, "after": {"eV_against_the_top_on_the_structures_mesh": -0.49, "parting_C6–H8_Å": 2.43, "bonded": "N to 1 Mo and 1 Si; C to 1 Mo; H to 1 Mo and 1 Si"}}, "at_the_top": {"bonds_to_the_slab_Å": {"N5–Si(s)": [1.84], "N5–Mo(s)": [2.3], "C6–Mo(s)": [2.39], "H8–Mo(s)": [1.78]}, "own_bonds_Å": {"C1–H2": 1.1, "C1–H3": 1.1, "C1–H4": 1.1, "C1–N5": 1.48, "N5–C6": 1.49, "C6–H7": 1.11, "C6–H9": 1.1}, "bader_charge_e": -0.97, "bader_charges_e": {"C1": 0.29, "H2": 0.01, "H3": 0.03, "H4": 0.02, "N5": -1.34, "C6": 0.08, "H7": 0.01, "H8": -0.1, "H9": 0.03}, "work_function_eV": {"clean": 4.7, "with_it": 4.23}, "d_band_centre_of_the_bonded_atoms_when_clean_eV": -0.28, "largest_move_of_a_slab_atom_Å": 0.15, "wavenumbers_cm-1": "1011i 129 158 219 243 278 354 408 445 562 803 877 1027 1085 1108 1165 1216 1382 1410 1425 1440 1749 2872 2909 2979 2981 3008", "structure_Å": "C1 0.00 0.00 2.43; H2 -0.57 0.63 3.13; H3 0.85 0.58 2.04; H4 0.38 -0.89 2.96; N5 -0.85 -0.43 1.29; C6 -2.09 -1.12 1.72; H7 -2.60 -0.47 2.46; H8 -3.53 -1.09 1.12; H9 -1.87 -2.08 2.21; Mo(s) 0.21 -1.32 -0.54; Si(s) -1.35 0.76 -0.02; Mo(s) -2.90 -1.59 -0.47"}}, "run_times": ["a search for a fragment's poses with the learned potential PET-MAD (81 atoms): 355 s on 16 vCPUs (AMD EPYC).", "a search for a step's saddles with the learned potential PET-MAD (81 atoms): 612 s on 16 vCPUs (AMD EPYC).", "rev-vdW-DF2 search for a saddle and its ends in our DFT code, with the learned potential PET-MAD choosing the steps (81 atoms): 602 s on 16 vCPUs (AMD EPYC).", "rev-vdW-DF2 relaxation of a slab in our DFT code (72 atoms): 31 s on 16 vCPUs (AMD EPYC).", "rev-vdW-DF2 single point on a slab in our DFT code, with a search for lower electronic states, 3 runs (72 to 81 atoms): 19 to 344 s each on 16 vCPUs (AMD EPYC).", "r²SCAN+rVV10 single point on a slab in our DFT code, with a search for lower electronic states, 2 runs (72 to 81 atoms): 95 to 168 s each on 16 vCPUs (AMD EPYC).", "optB88-vdW single point on a slab in our DFT code, with a search for lower electronic states, 2 runs (72 to 81 atoms): 30 to 66 s each on 16 vCPUs (AMD EPYC).", "RPBE single point on a slab in our DFT code, with a search for lower electronic states, 2 runs (72 to 81 atoms): 39 to 48 s each on 16 vCPUs (AMD EPYC).", "searches for saddles and their ends with a learned potential, and not DFT (81 atoms): 22 s on one shared H100.", "rev-vdW-DF2 force constants of an adsorbate by finite differences in our DFT code, 2 runs (81 atoms): 336 to 365 s each on 16 vCPUs (AMD EPYC)."]}